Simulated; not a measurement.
{"formula": "SrCuScSe3", "space_group": "P2_1/m", "property": "point defect", "of": {"defect": "Li on Sr's site"}, "method": {"name": "HSE06 supercell at one k-point, with the atoms held where r²SCAN left them after a search in PBEsol, and corrected for its size", "program": "VASP 6.6.1, with our DFT code for the band gap and the permittivities, and pydefect 0.10.1 for the correction"}, "notes": ["Charges from +1 to −1 were calculated, in a supercell of 48 atoms whose images lie 10.4 Å apart. There, at one mean-value k-point, away from Γ, VASP relaxed nine defect structures with PBEsol, and then, with r²SCAN, the best at each charge that the defect held. A relaxation stops, often at its first step in the second functional, once it is predicted to gain under 4 meV more in the first or 8 meV in the second, and that gain is counted. One that runs out of steps may have up to 50 meV left. The size correction (after Kumagai and Oba) uses a static permittivity of 12.4 to 18.1 by axis.", "Only the nearest neighbours are listed, so longer bonds may be left out.", "A shallow level's depth isn't the hybrid's own, since the model takes its mass and permittivity from the study in r²SCAN.", "The remaining notes are on the crystal's structure and ground state.", "r²SCAN puts Cu's and Ag's filled d levels too high, so such a compound's gap is typically 0.6 to 1.1 eV too narrow, and can close."], "caution": "Some of these results are doubtful; see the notes after them.", "values": {"host_band_gap_eV": 1.3, "stable_charges": [0, -1], "transition_levels": [{"charges": "0/-1", "above_valence_band_eV": 0.04, "below_conduction_band_eV": 1.26, "kind": "shallow acceptor"}]}, "structure": {"cell": {"a": 8.25, "b": 3.975, "c": 8.936, "beta": 105.5}, "sites": [["Sr", "2e", 0.1986, 0.25, 0.2465], ["Cu", "2e", 0.0796, 0.25, 0.5853], ["Sc", "2e", 0.676, 0.25, 0.1618], ["Se", "2e", 0.1067, 0.25, 0.8649], ["Se", "2e", 0.5533, 0.25, 0.8432], ["Se", "2e", 0.7656, 0.25, 0.4726]], "relaxed_in": "r²SCAN", "starting_structure": "a calculated one from the Open Quantum Materials Database"}, "ground_state": {"method": "r²SCAN", "program": "our DFT code", "energy_above_hull_meV_per_atom": 6, "magnetic_order": "none"}, "notes_on_the_results": {"notes": ["VASP then ran HSE06 on two of the defect's structures and on the perfect cell, with the atoms held. Those are the states that were stable in r²SCAN or might become so, and the hybrid hasn't tested any other charge. The valence-band top is the perfect cell's highest level, moved by r²SCAN's step from its k-point to the true top, and the gap of 1.3 eV is HSE06's by our DFT code.", "As the Fermi level rises through the gap, the defect's charge goes from 0 to −1. (0/−1) is shallow: no deeper state of its hole was found, and a hydrogen-like model with a calculated band mass of 0.75 free-electron masses binds it by roughly 0.042 eV. No positive state was found to be stable in the gap.", "Counting from the valence-band top, the study from r²SCAN's energies, in the same gap, has (0/−1) shallow, about 0.042 eV from the valence-band top by a hydrogen-like model.", "At a charge of −1, it has 3 Cu at 2.77 to 3.02 Å, 4 Se at 2.79 to 2.84 Å and 1 Sc at 3.57 Å, where Sr had 7 Se at 3.11 to 3.29 Å and 3 Cu at 3.42 to 3.65 Å (of which 3 Se are now 3.80 to 3.82 Å away), and lies 0.8 Å off the site.", "In HSE06 some of the charge is in a band at a charge of 0, so that state is left out.", "These further numbers aren't settled. A state at a charge of 0 isn't counted, since some of the charge is in a band. If it is counted, then by HSE06's own states, at 0 and −1, (0/−1) lies 0.06 eV inside the valence band. The energy of so spread a hole depends on the cell. At its one k-point, the perfect crystal's highest filled level lies 0.31 eV below the valence-band top, and the hole gains up to 0.12 eV by exchange with itself.", "The remaining notes are on the crystal's structure and ground state.", "The crystal lies 6 meV per atom above another structure of this formula, one from OQMD in space group Cmcm."], "on_the_method": {"known_error": "Only two deep acceptors' levels were checked, which were 0.06 and 0.13 eV deeper than measured."}}, "run_times": {"this_property": ["Our DFT code, r²SCAN single point (12 atoms, 36 k-points): 12 s on 4 vCPUs (AMD EPYC).", "Our DFT code, HSE06 single point with band energies (12 atoms, 48 k-points, bands at 1 k-point): 1.7 min on 16 vCPUs (AMD EPYC).", "Our DFT code, r²SCAN single point with band energies (12 atoms, 72 k-points, bands at 4 k-points): 20 s on 4 vCPUs (AMD EPYC).", "Our DFT code, r²SCAN DFPT Γ-point phonons, permittivity and Born charges with their ground state (12 atoms, 144 k-points, further k-points of its own for the field's response): 2.5 min on 16 vCPUs (AMD EPYC).", "pydefect, finite-size charge corrections, 8 runs: 2 to 3 s each on 4 vCPUs (AMD EPYC), summing to 22 s.", "Its runs, timed or not, include those on the perfect crystal, and the semilocal search for the defect's structures."]}}